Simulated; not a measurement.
{"formula": "K2HgReCl8", "space_group": "P2/m", "property": "effective masses", "method": {"name": "r²SCAN+rVV10 without spin–orbit coupling or phonons, as the bare bands' conductivity masses, averaged over each edge's carriers at 300 K", "program": "The DFT code and BoltzTraP2 26.3.1", "known_error": "We have no test on magnets or on bands as narrow as its holes', whose masses depend strongly on the functional, and whose real carriers often hop as small polarons."}, "notes": ["A carrier's mass is the harmonic mean over directions.", "The distance to the next band is the least at one k-point, among the states within 0.1 eV of the edge.", "Spin–orbit coupling on its heavy atoms can change the masses markedly.", "The moments are held in their order, which a real crystal may have lost at 300 K. Another order, even of nearly the same energy, can halve or double a heavy mass.", "Values are capped at 50 mₑ. A heavier mass is only rough, and the interpolation's noise can make it far too light.", "The remaining notes are on the crystal's structure and ground state.", "Without a U, the gap in r²SCAN+rVV10 of a compound with moments on an open d shell can be several times too narrow.", "With spin–orbit coupling a gap in r²SCAN+rVV10 is usually too narrow, so it needn't be nearer the real one than the gap without.", "The magnetic orders were compared without spin–orbit coupling, which is strong on Re, and can change which is lowest.", "r²SCAN+rVV10 can choose the wrong magnetic order, or give one to a crystal that really has none."], "structure": {"cell": {"a": 6.245, "b": 8.671, "c": 6.508, "beta": 95.54}, "sites": [["K", "2i", 0, 0.2595, 0], ["Hg", "1g", 0.5, 0, 0.5], ["Re", "1h", 0.5, 0.5, 0.5], ["Cl", "2m", 0.1745, 0, 0.2898], ["Cl", "2n", 0.1622, 0.5, 0.3079], ["Cl", "4o", 0.384, 0.3039, 0.718]], "relaxed_in": "r²SCAN+rVV10", "starting_structure": "a calculated one from the Alexandria database"}, "values": {"electron_mass_mₑ": 2.8, "electron_masses_by_direction_mₑ": {"along b": 1.4, "along [101]": 2.6, "at 2° from [10−1]": "over 50"}, "electron_density_of_states_mass_mₑ": 3.1, "effective_density_of_conduction_states_at_300_K_per_cm3": 1.3e+20, "distance_to_the_next_conduction_band_of_its_spin_eV": 0.29, "hole_mass_mₑ": 18, "hole_masses_by_direction_mₑ": {"at 19° from the normal to the bc plane": 8.8, "at 19° from c": 31, "along b": "over 50"}, "hole_density_of_states_mass_mₑ": 11, "effective_density_of_valence_states_at_300_K_per_cm3": 8.6e+20, "distance_to_the_next_valence_band_of_its_spin_eV": 0.02}, "ground_state": {"method": "r²SCAN+rVV10", "program": "dft", "energy_above_hull_meV_per_atom": 78, "magnetic_order": "antiferromagnetic"}, "notes_on_the_results": {"notes": ["Electrons: 1.45 mₑ along b, 2.61 along [101] and 60 at 2° from [10−1], with a harmonic mean of 2.75. Their density-of-states mass, with all bands and valleys, is 3.05 mₑ. At the edge's own wavevector, the next band of its spin lies 0.41 eV higher. Among the states within 0.1 eV of the edge, that vertical distance falls to about 0.29 eV.", "Holes: 8.77 mₑ at 19° from the normal to the bc plane, 30.9 at 19° from c and 60 along b, with a harmonic mean of 18.4. Their density-of-states mass, with all bands and valleys, is 10.6 mₑ. At the edge's own wavevector, the next band of its spin lies 0.08 eV lower. Among the states within 0.1 eV of the edge, that vertical distance falls to about 0.02 eV.", "The magnetic cell is twice as large as the crystal's primitive cell. That folds the bands, so the next band can be the same one, brought from another wavevector."]}, "run_times": {"this_property": ["r²SCAN+rVV10 single point with band energies, 5 runs (24 atoms, 54 k-points, spin-polarised): from 22 s (bands at 32 k-points) to 2.3 min (bands at 320 k-points) on 16 vCPUs (Intel Xeon), summing to 6.8 min.", "BoltzTraP2, band interpolation and Boltzmann transport (24 atoms, 12 bands, 225 irreducible k-points): 4 s on 4 vCPUs (AMD EPYC).", "Together these used 1.8 vCPU-hours."]}}